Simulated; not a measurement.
{"formula": "NiPtO4", "space_group": "Cmmm", "property": "relaxed structure and formation energy", "method": {"name": "r²SCAN+U (U = 2.4 eV on Ni)", "program": "our DFT code", "known_error": "On oxides and halides with a U in our tests, it missed measured formation enthalpies by 0.03 eV per atom and volumes by 1% on average. Its competing phases and elements may have used one too. Put on one zero, their energies agreed within 0.13 meV per atom in nine of ten, but about one magnetic run in fifty ended in another state."}, "notes": ["A learned potential took the relaxation's first steps, and DFT finished it. No distortion of lower symmetry was looked for, except any that an order of spins or orbitals brings, so the crystal may be unstable against one.", "The values with spin–orbit coupling rest on a further run, with no atom moved and the spins started along c. All the others leave it out. In our tests on six compounds, our DFT code and VASP differed by 0.01 eV per atom on average in the coupling's effect on the formation energy.", "The hull is built from a list of measured and predicted phases of these elements, in the same method. Most of those were relaxed by a learned potential and then loosely by DFT, which in a few left the potential's cell as it was.", "The energies of the metals with a U, and of O₂, F₂ and Cl₂, each have a shift that is fitted to measured formation enthalpies.", "The states at the Fermi level are averaged over about 0.1 eV.", "A label such as O1 counts that element's sites, in the structure's order.", "The formation energy is relative to Ni's fitted energy, fcc Pt and O₂'s fitted energy.", "Our list of phases has no other structure of this formula, so none was compared.", "The magnetic orders were compared without spin–orbit coupling, which is strong on Pt, and can change which is lowest.", "r²SCAN+U can choose the wrong magnetic order, or give one to a crystal that really has none."], "caution": "Some of these results are doubtful; see the notes after them.", "structure": {"cell": {"a": 6.256, "b": 6.513, "c": 3.072}, "sites": [["Ni", "2a", 0, 0, 0], ["Pt", "2c", 0.5, 0, 0.5], ["O", "4h", 0.1961, 0, 0.5], ["O", "4i", 0, 0.3091, 0]], "relaxed_in": "r²SCAN+U (U = 2.4 eV on Ni)", "before_relaxation": {"source": "a calculated one from the Open Quantum Materials Database", "space_group": "Cmmm", "cell": {"a": 6.265, "b": 6.488, "c": 3.092}, "sites": [["Ni", "2a", 0, 0, 0], ["Pt", "2c", 0.5, 0, 0.5], ["O", "4h", 0.1945, 0, 0.5], ["O", "4i", 0, 0.3078, 0]]}}, "values": {"formation_energy_eV_per_atom": -0.738, "energy_above_hull_meV_per_atom": 40, "band_gap_eV": 0.0, "states_at_fermi_level_per_eV_per_atom": 0.05, "unenhanced_sommerfeld_coefficient_mJ_per_K2_per_mol_of_atoms": 0.13, "density_g_per_cm3": 8.43, "volume_Å3_per_atom": 10.43, "magnetic_order": "antiferromagnetic", "kind_of_order_is_decided_in_this_method": true, "net_moment_μB_per_formula_unit": 0.0, "formation_energy_with_spin_orbit_eV_per_atom": -0.757, "band_gap_with_spin_orbit_eV": 0.0, "states_at_fermi_level_with_spin_orbit_per_eV_per_atom": 0.07, "dimensions_of_bonding": 3, "is_polar": false, "nearest_neighbours_Å": {"Pt–O": 1.9, "Ni–O": 1.97}, "neighbours": {"Ni": "6 O (4 at 1.97 and 2 at 2.01 Å) [NiO₆ octahedron, angles 77 to 103°]", "Pt": "6 O (2 at 1.90 and 4 at 1.98 Å) [PtO₆ octahedron, angles 78 to 102°]", "O1": "1 Pt at 1.90 Å and 2 Ni at 1.97 Å", "O2": "2 Pt at 1.98 Å and 1 Ni at 2.01 Å"}, "shortest_distances_of_other_pairs_Å": {"Ni–Ni": 3.07, "Pt–Pt": 3.07, "Ni–Pt": 3.48}, "lowest_mixture_of_other_formulas": [{"formula": "PtO2", "space_group": "Pnnm", "share_of_atoms": 0.5, "formation_energy_eV_per_atom": -0.724, "structure_is_from": "the Materials Project"}, {"formula": "Ni7O8", "space_group": "Fm-3m", "share_of_atoms": 0.357, "formation_energy_eV_per_atom": -1.166, "structure_is_from": "our own calculations"}, {"formula": "O2", "share_of_atoms": 0.143}], "energy_above_that_mixture_meV_per_atom": 40}, "notes_on_the_results": {"notes": ["Through its 6 O, Ni shares edges with 2 Ni, and corners with 8 Pt. Through its 6 O, Pt shares edges with 2 Pt, and corners with 8 Ni.", "The relaxed crystal is itself among the listed phases, one from OQMD.", "Occupations of the d shells' natural orbitals, out of 1 for each spin, with U = 2.4 eV on Ni: Ni, majority 0.99 × 2, 0.97, 0.96, 0.89 and minority 0.99 × 3, 0.20, 0.18.", "The electrons with a U may settle in several states, and this is the lowest that a search found in this cell.", "It has no gap, as the valence and conduction bands overlap, by at least 0.22 eV.", "With spin–orbit coupling it has no gap, as the valence and conduction bands overlap by at least 0.15 eV. Without it there is none, as they overlap by at least 0.22 eV. The two overlaps come from different k-points, so a change in them needn't all be the coupling's.", "The crystal comes out as a metal with its U, which suits insulators: a U favours moments, and an order of charges or orbitals that would open a gap can be missed."]}, "run_times": {"relaxation_and_ground_state": ["The learned potential PET-OMat, first guess at the structure, which DFT may not use (6 atoms): 9 s on 4 vCPUs (AMD EPYC).", "Our DFT code, r²SCAN+U single point, 17 runs: from 8 s (6 atoms, 384 k-points, spin-polarised, light settings) to 34 s (6 atoms, 1,440 k-points, spin-polarised) on 4 vCPUs (AMD EPYC), summing to 4.4 min.", "Our DFT code, r²SCAN+U single point, 5 runs (spin-polarised): from 11 s (24 atoms, 80 k-points, light settings) to 17 s (24 atoms, 75 k-points, light settings) on 16 vCPUs (AMD EPYC), summing to 69 s.", "Our DFT code, r²SCAN+U search for the lowest filling of the orbitals, 2 runs (spin-polarised, light settings): 9 s (12 atoms, 45 k-points) and 15 s (6 atoms, 54 k-points) on 4 vCPUs (AMD EPYC).", "Our DFT code, r²SCAN+U relaxation, 5 runs (spin-polarised): from 12 s (6 atoms, 576 k-points, 6 steps) to 48 s (24 atoms, 147 k-points, 6 steps) on 16 vCPUs (AMD EPYC), summing to 1.9 min.", "Our DFT code, r²SCAN+U relaxation (6 atoms, 576 k-points, 7 steps): 19 s on 4 vCPUs (AMD EPYC).", "Our DFT code, r²SCAN+U single point with band energies, 5 runs (12 atoms, 300 k-points, spin-polarised): from 9 s (bands at 17 k-points) to 24 s (bands at 485 k-points) on 16 vCPUs (AMD EPYC), summing to 73 s.", "Our DFT code, r²SCAN+U single point with density of states (12 atoms, 250 k-points, 2,000-point k-mesh for the density of states, spin-polarised): 19 s on 16 vCPUs (AMD EPYC).", "Our DFT code, r²SCAN+U+SOC single point with density of states (12 atoms, 250 k-points, 2,000-point k-mesh for the density of states): 2.9 min on 16 vCPUs (AMD EPYC).", "Our DFT code, r²SCAN+U+SOC single point with band energies (12 atoms, 250 k-points, bands at 14 k-points): 65 s on 16 vCPUs (AMD EPYC).", "Together these used 2.6 vCPU-hours."]}}